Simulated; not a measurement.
{"material": "amorphous Zn₀.₉Zr₀.₁O₁.₁ on GaN", "family": "amorphous insulators on GaN and silicon carbide", "design": {"channel": "GaN", "host": "Zn", "guest": "Zr", "share": 0.1, "nitrogen": 0}, "what": "one periodic stack of amorphous Zn₀.₉Zr₀.₁O₁.₁ and GaN(0001), with two interfaces", "formula": "Ga120Zn60Zr7H18N120O83", "method": "Quenched from the melt with the learned potential PET-MAD, and partly relaxed in r²SCAN with the channel's inner planes held. The barriers use this stack's line-up, HSE06 edges for the channel, and dielectric-dependent PBE0 edges for the vibrating glass. The channel is two mirrored halves, whose backs are capped with hydrogen and face each other across a gap.", "check_against_measurements": {"summary": "Barriers for holes were compared with 18 photoemission values from three groups, mostly of simple oxides on GaN. A change of insulator within one group's values was 0.63 eV off, against 1.03 eV for predicting no change, but among the metal oxides alone it was hardly better than predicting no change. Barriers for electrons failed the same check (1.6 eV off, no better than no change), and oxynitrides, the interface's own dipole and the other properties are unchecked.", "properties": {"barrier for holes": {"bar": "missed, with an error in a change of 0.63 eV, where 0.5 was allowed and predicting no change gives 1.03", "least_change_taken_as_resolved": "0.65 eV"}}, "failed": {"barrier for electrons": "an error in a change of 1.63 eV, against a bar of 0.50 and 1.60 for predicting no change"}}, "known_limit": "Against 12 measured cases on GaN and SiC, ten of this method's conduction edges were within about 0.8 eV, as often high as low. MgO's was about 3 eV too low, and that of an oxide of Al and Ti 1.5 eV too high. So a change in the barrier for electrons between insulators was no better than predicting none.", "caveats": ["By our own rule, a cell is partly crystallised if its cations' strongest Bragg peak is over half a perfect crystal's. Glassy ones have 0.15 to 0.4 of it, and some lie between.", "The hybrid's gaps of these glasses can miss those of real films by about 2 eV either way. Silica's is 9.9 eV against a measured 8.9 (Afanas'ev and Stesmans, 2000), and MgO's barriers on GaN are 2.3 eV for holes and 0.1 for electrons, against a measured 1.2 and 2.8 (Supardan and colleagues, 2019)."], "against_photoemission": "This very pair wasn't compared. In the check's ZnO on GaN, the barrier for holes is 0.71 eV below one group's measured value. This design may miss by another amount.", "quench_ps": 14.7, "partly_crystallised": false, "strongest_bragg_peak_of_the_cations": 0.48, "barriers_ev": {"electrons": -0.579, "holes": 0.738}, "r2scan_gap_at_one_k_point_ev": 1.916, "largest_force_left_ev_angstrom": 0.115, "structure_from_learned_potential": {"lattice_angstrom": [[9.567, 5.524, 0.0], [-9.567, 5.524, 0.0], [0.0, 0.0, 49.545]], "sites_fractional": [["Ga", 0.0006, 0.501, 0.5641], ["Ga", 0.1696, 0.8388, 0.5654], ["Ga", 0.0001, 0.0024, 0.5687], ["Ga", 0.1667, 0.335, 0.5684], ["Ga", 0.3353, 0.6673, 0.5648], ["Ga", 0.3369, 0.1698, 0.5659], ["Ga", 0.5023, 0.5028, 0.5659], ["Ga", 0.6705, 0.8344, 0.5654], ["Ga", 0.5023, 0.0054, 0.5654], ["Ga", 0.6698, 0.3365, 0.5662], ["Ga", 0.8342, 0.6688, 0.5677], ["Ga", 0.8359, 0.1703, 0.5677], ["N", 0.169, 0.6705, 0.5528], ["N", 0.3358, 0.004, 0.5526], ["N", 0.1671, 0.168, 0.5548], ["N", 0.3327, 0.4988, 0.5535], ["N", 0.503, 0.8367, 0.5533], ["N", 0.5024, 0.3354, 0.5531], ["N", 0.669, 0.6681, 0.553], ["N", 0.8364, 0.0037, 0.554], ["N", 0.6704, 0.1701, 0.5535], ["N", 0.8343, 0.5035, 0.553], ["N", 0.0007, 0.8371, 0.5543], ["N", 0.0021, 0.3336, 0.5533], ["Ga", 0.167, 0.6675, 0.5136], ["Ga", 0.3337, 0.0005, 0.5136], ["Ga", 0.1662, 0.1667, 0.5148], ["Ga", 0.3328, 0.4991, 0.5141], ["Ga", 0.5007, 0.8338, 0.5138], ["Ga", 0.5003, 0.3334, 0.5139], ["Ga", 0.6673, 0.6665, 0.5139], ["Ga", 0.8343, 0.001, 0.5145], ["Ga", 0.6678, 0.1674, 0.5141], ["Ga", 0.8329, 0.5006, 0.5139], ["Ga", 0.9996, 0.8342, 0.5146], ["Ga", 0.0006, 0.3327, 0.5141], ["N", 0.0, 0.5, 0.501], ["N", 0.1667, 0.8333, 0.501], ["N", 0.0, 0.0, 0.501], ["N", 0.1667, 0.3333, 0.501], ["N", 0.3333, 0.6667, 0.501], ["N", 0.3333, 0.1667, 0.501], ["N", 0.5, 0.5, 0.501], ["N", 0.6667, 0.8333, 0.501], ["N", 0.5, 0.0, 0.501], ["N", 0.6667, 0.3333, 0.501], ["N", 0.8333, 0.6667, 0.501], ["N", 0.8333, 0.1667, 0.501], ["Ga", 0.0, 0.5, 0.4615], ["Ga", 0.1667, 0.8333, 0.4615], ["Ga", 0.0, 0.0, 0.4615], ["Ga", 0.1667, 0.3333, 0.4615], ["Ga", 0.3333, 0.6667, 0.4615], ["Ga", 0.3333, 0.1667, 0.4615], ["Ga", 0.5, 0.5, 0.4615], ["Ga", 0.6667, 0.8333, 0.4615], ["Ga", 0.5, 0.0, 0.4615], ["Ga", 0.6667, 0.3333, 0.4615], ["Ga", 0.8333, 0.6667, 0.4615], ["Ga", 0.8333, 0.1667, 0.4615], ["N", 0.1667, 0.6667, 0.4485], ["N", 0.3333, 1.0, 0.4485], ["N", 0.1667, 0.1667, 0.4485], ["N", 0.3333, 0.5, 0.4485], ["N", 0.5, 0.8333, 0.4485], ["N", 0.5, 0.3333, 0.4485], ["N", 0.6667, 0.6667, 0.4485], ["N", 0.8333, 1.0, 0.4485], ["N", 0.6667, 0.1667, 0.4485], ["N", 0.8333, 0.5, 0.4485], ["N", 0.0, 0.8333, 0.4485], ["N", 1.0, 0.3333, 0.4485], ["Ga", 0.1667, 0.6667, 0.409], ["Ga", 0.3333, 1.0, 0.409], ["Ga", 0.1667, 0.1667, 0.409], ["Ga", 0.3333, 0.5, 0.409], ["Ga", 0.5, 0.8333, 0.409], ["Ga", 0.5, 0.3333, 0.409], ["Ga", 0.6667, 0.6667, 0.409], ["Ga", 0.8333, 1.0, 0.409], ["Ga", 0.6667, 0.1667, 0.409], ["Ga", 0.8333, 0.5, 0.409], ["Ga", 0.0, 0.8333, 0.409], ["Ga", 1.0, 0.3333, 0.409], ["N", 0.0, 0.5, 0.3961], ["N", 0.1667, 0.8333, 0.3961], ["N", 0.0, 0.0, 0.3961], ["N", 0.1667, 0.3333, 0.3961], ["N", 0.3333, 0.6667, 0.3961], ["N", 0.3333, 0.1667, 0.3961], ["N", 0.5, 0.5, 0.3961], ["N", 0.6667, 0.8333, 0.3961], ["N", 0.5, 0.0, 0.3961], ["N", 0.6667, 0.3333, 0.3961], ["N", 0.8333, 0.6667, 0.3961], ["N", 0.8333, 0.1667, 0.3961], ["Ga", 0.0, 0.5, 0.3566], ["Ga", 0.1667, 0.8333, 0.3566], ["Ga", 0.0, 0.0, 0.3566], ["Ga", 0.1667, 0.3333, 0.3566], ["Ga", 0.3333, 0.6667, 0.3566], ["Ga", 0.3333, 0.1667, 0.3566], ["Ga", 0.5, 0.5, 0.3566], ["Ga", 0.6667, 0.8333, 0.3566], ["Ga", 0.5, 0.0, 0.3566], ["Ga", 0.6667, 0.3333, 0.3566], ["Ga", 0.8333, 0.6667, 0.3566], ["Ga", 0.8333, 0.1667, 0.3566], ["N", 0.1667, 0.6667, 0.3437], ["N", 0.3333, 1.0, 0.3437], ["N", 0.1667, 0.1667, 0.3437], ["N", 0.3333, 0.5, 0.3437], ["N", 0.5, 0.8333, 0.3437], ["N", 0.5, 0.3333, 0.3437], ["N", 0.6667, 0.6667, 0.3437], ["N", 0.8333, 1.0, 0.3437], ["N", 0.6667, 0.1667, 0.3437], ["N", 0.8333, 0.5, 0.3437], ["N", 0.0, 0.8333, 0.3437], ["N", 1.0, 0.3333, 0.3437], ["H", 0.3333, 1.0, 0.3231], ["H", 0.1667, 0.1667, 0.3231], ["H", 0.3333, 0.5, 0.3231], ["H", 0.5, 0.8333, 0.3231], ["H", 0.6667, 0.6667, 0.3231], ["H", 0.6667, 0.1667, 0.3231], ["H", 0.8333, 0.5, 0.3231], ["H", 0.0, 0.8333, 0.3231], ["H", 1.0, 0.3333, 0.3231], ["Ga", 0.0036, 0.5021, 0.9973], ["Ga", 0.1727, 0.8342, 0.0011], ["Ga", 0.0029, 0.9958, 0.001], ["Ga", 0.1667, 0.3273, 0.9983], ["Ga", 0.3374, 0.6666, 0.0005], ["Ga", 0.3381, 0.1688, 0.9994], ["Ga", 0.5066, 0.4999, 0.9998], ["Ga", 0.6664, 0.8334, 0.0017], ["Ga", 0.5033, 0.999, 0.0003], ["Ga", 0.6741, 0.3308, 0.001], ["Ga", 0.8337, 0.6627, 0.0004], ["Ga", 0.8384, 0.1652, 0.9996], ["N", 0.1693, 0.6656, 0.0128], ["N", 0.3368, 0.0029, 0.0132], ["N", 0.1694, 0.1644, 0.0127], ["N", 0.3364, 0.4955, 0.012], ["N", 0.4998, 0.8325, 0.014], ["N", 0.5056, 0.3336, 0.0124], ["N", 0.6685, 0.665, 0.0133], ["N", 0.8381, 0.9995, 0.0135], ["N", 0.672, 0.1643, 0.0135], ["N", 0.8379, 0.4995, 0.013], ["N", 0.0019, 0.8289, 0.013], ["N", 0.0046, 0.3356, 0.0114], ["Ga", 0.1665, 0.6659, 0.0521], ["Ga", 0.334, 0.0007, 0.0524], ["Ga", 0.1672, 0.1668, 0.0522], ["Ga", 0.3337, 0.4992, 0.0518], ["Ga", 0.4997, 0.8332, 0.0528], ["Ga", 0.5006, 0.3335, 0.0521], ["Ga", 0.6669, 0.6662, 0.0526], ["Ga", 0.8341, 0.0007, 0.0526], ["Ga", 0.6674, 0.1661, 0.0524], ["Ga", 0.8347, 0.5, 0.0522], ["Ga", 0.0001, 0.8326, 0.0525], ["Ga", 0.0009, 0.3341, 0.0514], ["N", 0.0, 0.5, 0.0653], ["N", 0.1667, 0.8333, 0.0653], ["N", 0.0, 0.0, 0.0653], ["N", 0.1667, 0.3333, 0.0653], ["N", 0.3333, 0.6667, 0.0653], ["N", 0.3333, 0.1667, 0.0653], ["N", 0.5, 0.5, 0.0653], ["N", 0.6667, 0.8333, 0.0653], ["N", 0.5, 0.0, 0.0653], ["N", 0.6667, 0.3333, 0.0653], ["N", 0.8333, 0.6667, 0.0653], ["N", 0.8333, 0.1667, 0.0653], ["Ga", 0.0, 0.5, 0.1048], ["Ga", 0.1667, 0.8333, 0.1048], ["Ga", 0.0, 0.0, 0.1048], ["Ga", 0.1667, 0.3333, 0.1048], ["Ga", 0.3333, 0.6667, 0.1048], ["Ga", 0.3333, 0.1667, 0.1048], ["Ga", 0.5, 0.5, 0.1048], ["Ga", 0.6667, 0.8333, 0.1048], ["Ga", 0.5, 0.0, 0.1048], ["Ga", 0.6667, 0.3333, 0.1048], ["Ga", 0.8333, 0.6667, 0.1048], ["Ga", 0.8333, 0.1667, 0.1048], ["N", 0.1667, 0.6667, 0.1178], ["N", 0.3333, 1.0, 0.1178], ["N", 0.1667, 0.1667, 0.1178], ["N", 0.3333, 0.5, 0.1178], ["N", 0.5, 0.8333, 0.1178], ["N", 0.5, 0.3333, 0.1178], ["N", 0.6667, 0.6667, 0.1178], ["N", 0.8333, 1.0, 0.1178], ["N", 0.6667, 0.1667, 0.1178], ["N", 0.8333, 0.5, 0.1178], ["N", 0.0, 0.8333, 0.1178], ["N", 1.0, 0.3333, 0.1178], ["Ga", 0.1667, 0.6667, 0.1573], ["Ga", 0.3333, 1.0, 0.1573], ["Ga", 0.1667, 0.1667, 0.1573], ["Ga", 0.3333, 0.5, 0.1573], ["Ga", 0.5, 0.8333, 0.1573], ["Ga", 0.5, 0.3333, 0.1573], ["Ga", 0.6667, 0.6667, 0.1573], ["Ga", 0.8333, 1.0, 0.1573], ["Ga", 0.6667, 0.1667, 0.1573], ["Ga", 0.8333, 0.5, 0.1573], ["Ga", 0.0, 0.8333, 0.1573], ["Ga", 1.0, 0.3333, 0.1573], ["N", 0.0, 0.5, 0.1702], ["N", 0.1667, 0.8333, 0.1702], ["N", 0.0, 0.0, 0.1702], ["N", 0.1667, 0.3333, 0.1702], ["N", 0.3333, 0.6667, 0.1702], ["N", 0.3333, 0.1667, 0.1702], ["N", 0.5, 0.5, 0.1702], ["N", 0.6667, 0.8333, 0.1702], ["N", 0.5, 0.0, 0.1702], ["N", 0.6667, 0.3333, 0.1702], ["N", 0.8333, 0.6667, 0.1702], ["N", 0.8333, 0.1667, 0.1702], ["Ga", 0.0, 0.5, 0.2097], ["Ga", 0.1667, 0.8333, 0.2097], ["Ga", 0.0, 0.0, 0.2097], ["Ga", 0.1667, 0.3333, 0.2097], ["Ga", 0.3333, 0.6667, 0.2097], ["Ga", 0.3333, 0.1667, 0.2097], ["Ga", 0.5, 0.5, 0.2097], ["Ga", 0.6667, 0.8333, 0.2097], ["Ga", 0.5, 0.0, 0.2097], ["Ga", 0.6667, 0.3333, 0.2097], ["Ga", 0.8333, 0.6667, 0.2097], ["Ga", 0.8333, 0.1667, 0.2097], ["N", 0.1667, 0.6667, 0.2226], ["N", 0.3333, 1.0, 0.2226], ["N", 0.1667, 0.1667, 0.2226], ["N", 0.3333, 0.5, 0.2226], ["N", 0.5, 0.8333, 0.2226], ["N", 0.5, 0.3333, 0.2226], ["N", 0.6667, 0.6667, 0.2226], ["N", 0.8333, 1.0, 0.2226], ["N", 0.6667, 0.1667, 0.2226], ["N", 0.8333, 0.5, 0.2226], ["N", 0.0, 0.8333, 0.2226], ["N", 1.0, 0.3333, 0.2226], ["H", 0.3333, 1.0, 0.2432], ["H", 0.1667, 0.1667, 0.2432], ["H", 0.3333, 0.5, 0.2432], ["H", 0.5, 0.8333, 0.2432], ["H", 0.6667, 0.6667, 0.2432], ["H", 0.6667, 0.1667, 0.2432], ["H", 0.8333, 0.5, 0.2432], ["H", 0.0, 0.8333, 0.2432], ["H", 1.0, 0.3333, 0.2432], ["Zn", 0.1874, 0.2389, 0.7751], ["Zn", 0.8473, 0.636, 0.668], ["Zn", 0.0072, 0.3578, 0.6251], ["O", 0.1837, 0.8448, 0.9633], ["Zn", 0.2867, 0.0753, 0.7343], ["O", 0.5167, 0.5029, 0.9597], ["O", 0.1621, 0.332, 0.6063], ["O", 0.688, 0.3296, 0.9638], ["Zn", 0.187, 0.6746, 0.9464], ["O", 0.3458, 0.8429, 0.6497], ["Zn", 0.6768, 0.152, 0.9483], ["O", 0.5869, 0.3723, 0.8077], ["Zn", 0.8396, 0.8516, 0.6936], ["Zr", 0.9981, 0.7742, 0.8354], ["O", 0.8325, 0.7997, 0.655], ["O", 0.1776, 0.019, 0.6466], ["Zn", 0.8893, 0.5419, 0.7758], ["Zn", 0.0907, 0.4108, 0.8036], ["O", 0.1971, 0.9573, 0.8507], ["Zn", 0.9502, 0.8638, 0.9002], ["O", 0.5022, 0.011, 0.9637], ["O", 0.9, 0.3728, 0.7955], ["O", 0.5664, 0.6209, 0.8393], ["O", 0.6804, 0.0429, 0.7618], ["O", 0.0233, 0.3571, 0.7038], ["Zn", 0.7676, 0.379, 0.8213], ["O", 0.6728, 0.3418, 0.6036], ["O", 0.2416, 0.8631, 0.7438], ["Zn", 0.5062, 0.8409, 0.6142], ["Zn", 0.9754, 0.0745, 0.8155], ["O", 0.4803, 0.1606, 0.7534], ["Zn", 0.0151, 0.1728, 0.7171], ["O", 0.5029, 0.6527, 0.6496], ["Zn", 0.6901, 0.1794, 0.6293], ["Zn", 0.514, 0.7101, 0.719], ["O", 0.4, 0.0758, 0.9108], ["O", 0.6157, 0.6884, 0.7828], ["Zr", 0.3108, 0.8734, 0.8366], ["Zr", 0.6391, 0.0345, 0.8362], ["O", 0.1859, 0.8497, 0.6028], ["Zn", 0.6197, 0.1281, 0.7369], ["Zn", 0.6919, 0.5059, 0.7166], ["O", 0.1215, 0.2575, 0.8105], ["Zn", 0.8648, 0.3675, 0.6863], ["O", 0.9699, 0.9036, 0.8112], ["O", 0.7125, 0.49, 0.7559], ["O", 0.6731, 0.9981, 0.6479], ["Zn", 0.0073, 0.8133, 0.9485], ["O", 0.8567, 0.0268, 0.7013], ["O", 0.9944, 0.0075, 0.607], ["O", 0.8828, 0.7842, 0.8645], ["Zn", 0.0717, 0.8928, 0.779], ["O", 0.6697, 0.8327, 0.603], ["O", 0.3476, 0.1709, 0.6036], ["Zn", 0.1828, 0.1778, 0.6234], ["O", 0.3299, 0.6497, 0.9636], ["Zn", 0.6778, 0.6914, 0.9474], ["O", 0.8248, 0.6594, 0.9624], ["O", 0.1159, 0.0427, 0.9092], ["Zn", 0.408, 0.5621, 0.7693], ["Zn", 0.503, 0.8135, 0.6636], ["Zn", 0.1125, 0.709, 0.8909], ["O", 0.2734, 0.5725, 0.7982], ["Zn", 0.2487, 0.7196, 0.771], ["O", 0.3479, 0.3438, 0.6472], ["O", 0.3379, 0.6696, 0.6025], ["Zn", 0.3359, 0.4917, 0.9532], ["O", 0.7124, 0.9448, 0.8625], ["Zn", 0.1622, 0.1471, 0.943], ["Zn", 0.167, 0.6683, 0.6146], ["O", 0.0603, 0.5776, 0.7551], ["O", 0.19, 0.1693, 0.7134], ["Zn", 0.4371, 0.6509, 0.8207], ["Zn", 0.7106, 0.0474, 0.687], ["Zn", 0.7126, 0.7775, 0.855], ["O", 0.4325, 0.2351, 0.8688], ["Zn", 0.5332, 0.3436, 0.7685], ["Zr", 0.3392, 0.9995, 0.6295], ["O", 0.1727, 0.5168, 0.649], ["O", 0.6636, 0.834, 0.9654], ["Zn", 0.0451, 0.417, 0.7404], ["Zn", 0.8196, 0.0006, 0.6222], ["Zn", 0.2006, 0.4956, 0.6871], ["Zn", 0.531, 0.3362, 0.9461], ["O", 0.2141, 0.0783, 0.7715], ["O", 0.3745, 0.381, 0.7603], ["Zn", 0.3647, 0.0349, 0.7824], ["Zn", 0.3562, 0.8723, 0.7105], ["O", 0.5041, 0.5001, 0.6029], ["Zn", 0.7454, 0.6947, 0.7555], ["Zn", 0.5835, 0.8608, 0.7771], ["Zn", 0.658, 0.5758, 0.8104], ["Zn", 0.5177, 0.207, 0.6868], ["O", 0.5176, 0.3737, 0.7008], ["O", 0.4579, 0.0663, 0.8167], ["O", 0.8387, 0.1516, 0.9624], ["O", 0.7853, 0.8558, 0.9179], ["O", 0.1967, 0.8256, 0.8004], ["Zn", 0.2574, 0.0779, 0.8833], ["Zn", 0.8373, 0.5033, 0.9414], ["Zn", 0.8358, 0.9858, 0.9507], ["O", 0.3488, 0.0394, 0.6988], ["Zn", 0.3505, 0.3521, 0.7199], ["O", 0.692, 0.2378, 0.8513], ["Zn", 0.1619, 0.6884, 0.6637], ["O", 0.127, 0.6974, 0.8526], ["Zn", 0.6755, 0.6819, 0.6273], ["O", 0.025, 0.2476, 0.7561], ["O", 0.0052, 0.5039, 0.6011], ["Zn", 0.4328, 0.9139, 0.9042], ["O", 0.508, 0.1755, 0.6471], ["O", 0.6421, 0.0755, 0.9102], ["O", 0.842, 0.1756, 0.6052], ["O", 0.4669, 0.9635, 0.8653], ["O", 0.1827, 0.3144, 0.9608], ["O", 0.4985, 0.0065, 0.6029], ["O", 0.1892, 0.682, 0.7013], ["O", 0.975, 0.7044, 0.9148], ["O", 0.0063, 0.5313, 0.9604], ["Zn", 0.4689, 0.2336, 0.8323], ["Zn", 0.3295, 0.5073, 0.6269], ["Zn", 0.9918, 0.8414, 0.6276], ["O", 0.5259, 0.8734, 0.7009], ["O", 0.423, 0.7302, 0.7538], ["O", 0.6627, 0.3734, 0.914], ["O", 0.6855, 0.2027, 0.7016], ["Zr", 0.5156, 0.3531, 0.627], ["O", 0.6609, 0.5012, 0.6513], ["Zn", 0.8496, 0.5051, 0.6219], ["O", 0.3487, 0.1829, 0.9611], ["O", 0.2715, 0.7453, 0.9117], ["Zn", 0.1714, 0.0315, 0.685], ["O", 0.0088, 0.6781, 0.6446], ["O", 0.8488, 0.3489, 0.6477], ["Zn", 0.7199, 0.9638, 0.9006], ["O", 0.4902, 0.8487, 0.8168], ["O", 0.9418, 0.7428, 0.7573], ["Zn", 0.849, 0.1836, 0.7783], ["Zr", 0.5804, 0.2131, 0.8888], ["O", 0.0055, 0.9839, 0.9632], ["O", 0.8328, 0.6696, 0.6048], ["Zr", 0.0492, 0.7206, 0.7235], ["Zn", 0.3441, 0.0104, 0.9477], ["O", 0.3701, 0.5245, 0.7039], ["O", 0.8749, 0.5493, 0.7013], ["O", 0.0245, 0.8562, 0.7017], ["O", 0.6888, 0.6976, 0.7178], ["O", 0.8533, 0.5937, 0.8153], ["Zn", 0.4826, 0.4961, 0.6736], ["O", 0.8032, 0.0776, 0.8129]]}, "structure_after_r2scan": {"lattice_angstrom": [[9.567, 5.524, 0.0], [-9.567, 5.524, 0.0], [0.0, 0.0, 49.545]], "sites_fractional": [["Ga", 0.9991, 0.5006, 0.5643], ["Ga", 0.1677, 0.8381, 0.5652], ["Ga", 0.9981, 0.0018, 0.5686], ["Ga", 0.1649, 0.3345, 0.5682], ["Ga", 0.3344, 0.6669, 0.5648], ["Ga", 0.3348, 0.169, 0.5657], ["Ga", 0.5007, 0.502, 0.5658], ["Ga", 0.6689, 0.8337, 0.5653], ["Ga", 0.5003, 0.005, 0.5654], ["Ga", 0.668, 0.3359, 0.5663], ["Ga", 0.8321, 0.6681, 0.5675], ["Ga", 0.8342, 0.1693, 0.5679], ["N", 0.1679, 0.67, 0.5529], ["N", 0.3341, 0.0033, 0.5525], ["N", 0.1655, 0.1677, 0.5547], ["N", 0.3314, 0.4984, 0.5534], ["N", 0.5016, 0.8367, 0.5533], ["N", 0.5009, 0.3348, 0.5531], ["N", 0.6671, 0.6675, 0.5529], ["N", 0.8347, 0.0033, 0.5539], ["N", 0.669, 0.1697, 0.5536], ["N", 0.8328, 0.5028, 0.5531], ["N", 0.999, 0.8365, 0.5542], ["N", 0.0002, 0.3331, 0.5534], ["Ga", 0.1669, 0.6673, 0.5137], ["Ga", 0.3336, 0.0006, 0.5135], ["Ga", 0.166, 0.1667, 0.5147], ["Ga", 0.3326, 0.4989, 0.5141], ["Ga", 0.5005, 0.834, 0.5139], ["Ga", 0.5004, 0.3335, 0.514], ["Ga", 0.6671, 0.6666, 0.5139], ["Ga", 0.8342, 0.0011, 0.5144], ["Ga", 0.6677, 0.1675, 0.5142], ["Ga", 0.8328, 0.5007, 0.514], ["Ga", 0.9993, 0.8339, 0.5145], ["Ga", 0.0002, 0.3326, 0.5142], ["N", 0.0, 0.5, 0.501], ["N", 0.1667, 0.8333, 0.501], ["N", 0.0, 0.0, 0.501], ["N", 0.1667, 0.3333, 0.501], ["N", 0.3333, 0.6667, 0.501], ["N", 0.3333, 0.1667, 0.501], ["N", 0.5, 0.5, 0.501], ["N", 0.6667, 0.8333, 0.501], ["N", 0.5, 0.0, 0.501], ["N", 0.6667, 0.3333, 0.501], ["N", 0.8333, 0.6667, 0.501], ["N", 0.8333, 0.1667, 0.501], ["Ga", 0.0, 0.5, 0.4615], ["Ga", 0.1667, 0.8333, 0.4615], ["Ga", 0.0, 0.0, 0.4615], ["Ga", 0.1667, 0.3333, 0.4615], ["Ga", 0.3333, 0.6667, 0.4615], ["Ga", 0.3333, 0.1667, 0.4615], ["Ga", 0.5, 0.5, 0.4615], ["Ga", 0.6667, 0.8333, 0.4615], ["Ga", 0.5, 0.0, 0.4615], ["Ga", 0.6667, 0.3333, 0.4615], ["Ga", 0.8333, 0.6667, 0.4615], ["Ga", 0.8333, 0.1667, 0.4615], ["N", 0.1667, 0.6667, 0.4485], ["N", 0.3333, 1.0, 0.4485], ["N", 0.1667, 0.1667, 0.4485], ["N", 0.3333, 0.5, 0.4485], ["N", 0.5, 0.8333, 0.4485], ["N", 0.5, 0.3333, 0.4485], ["N", 0.6667, 0.6667, 0.4485], ["N", 0.8333, 1.0, 0.4485], ["N", 0.6667, 0.1667, 0.4485], ["N", 0.8333, 0.5, 0.4485], ["N", 0.0, 0.8333, 0.4485], ["N", 1.0, 0.3333, 0.4485], ["Ga", 0.1667, 0.6667, 0.409], ["Ga", 0.3333, 1.0, 0.409], ["Ga", 0.1667, 0.1667, 0.409], ["Ga", 0.3333, 0.5, 0.409], ["Ga", 0.5, 0.8333, 0.409], ["Ga", 0.5, 0.3333, 0.409], ["Ga", 0.6667, 0.6667, 0.409], ["Ga", 0.8333, 1.0, 0.409], ["Ga", 0.6667, 0.1667, 0.409], ["Ga", 0.8333, 0.5, 0.409], ["Ga", 0.0, 0.8333, 0.409], ["Ga", 1.0, 0.3333, 0.409], ["N", 0.0, 0.5, 0.3961], ["N", 0.1667, 0.8333, 0.3961], ["N", 0.0, 0.0, 0.3961], ["N", 0.1667, 0.3333, 0.3961], ["N", 0.3333, 0.6667, 0.3961], ["N", 0.3333, 0.1667, 0.3961], ["N", 0.5, 0.5, 0.3961], ["N", 0.6667, 0.8333, 0.3961], ["N", 0.5, 0.0, 0.3961], ["N", 0.6667, 0.3333, 0.3961], ["N", 0.8333, 0.6667, 0.3961], ["N", 0.8333, 0.1667, 0.3961], ["Ga", 0.0, 0.5, 0.3566], ["Ga", 0.1667, 0.8333, 0.3566], ["Ga", 0.0, 0.0, 0.3566], ["Ga", 0.1667, 0.3333, 0.3566], ["Ga", 0.3333, 0.6667, 0.3566], ["Ga", 0.3333, 0.1667, 0.3566], ["Ga", 0.5, 0.5, 0.3566], ["Ga", 0.6667, 0.8333, 0.3566], ["Ga", 0.5, 0.0, 0.3566], ["Ga", 0.6667, 0.3333, 0.3566], ["Ga", 0.8333, 0.6667, 0.3566], ["Ga", 0.8333, 0.1667, 0.3566], ["N", 0.1667, 0.6667, 0.3437], ["N", 0.3333, 1.0, 0.3437], ["N", 0.1667, 0.1667, 0.3437], ["N", 0.3333, 0.5, 0.3437], ["N", 0.5, 0.8333, 0.3437], ["N", 0.5, 0.3333, 0.3437], ["N", 0.6667, 0.6667, 0.3437], ["N", 0.8333, 1.0, 0.3437], ["N", 0.6667, 0.1667, 0.3437], ["N", 0.8333, 0.5, 0.3437], ["N", 0.0, 0.8333, 0.3437], ["N", 1.0, 0.3333, 0.3437], ["H", 0.3333, 1.0, 0.3231], ["H", 0.1667, 0.1667, 0.3231], ["H", 0.3333, 0.5, 0.3231], ["H", 0.5, 0.8333, 0.3231], ["H", 0.6667, 0.6667, 0.3231], ["H", 0.6667, 0.1667, 0.3231], ["H", 0.8333, 0.5, 0.3231], ["H", 0.0, 0.8333, 0.3231], ["H", 1.0, 0.3333, 0.3231], ["Ga", 0.0005, 0.5014, 0.9973], ["Ga", 0.1695, 0.8332, 0.0011], ["Ga", 0.9995, 0.9947, 0.001], ["Ga", 0.1631, 0.3261, 0.9986], ["Ga", 0.3344, 0.6662, 0.0003], ["Ga", 0.3342, 0.1678, 0.9996], ["Ga", 0.5039, 0.4993, 0.9997], ["Ga", 0.6634, 0.8321, 0.0021], ["Ga", 0.4994, 0.9976, 0.0003], ["Ga", 0.6701, 0.3292, 0.0012], ["Ga", 0.8304, 0.6617, 0.0004], ["Ga", 0.8348, 0.1643, 0.9994], ["N", 0.1665, 0.6647, 0.0127], ["N", 0.3336, 0.0021, 0.0132], ["N", 0.166, 0.1633, 0.0127], ["N", 0.3337, 0.495, 0.0119], ["N", 0.4969, 0.8316, 0.014], ["N", 0.5022, 0.3328, 0.0124], ["N", 0.666, 0.6639, 0.0134], ["N", 0.8354, 0.9989, 0.0135], ["N", 0.6685, 0.1628, 0.0134], ["N", 0.8349, 0.4984, 0.0129], ["N", 0.9988, 0.8279, 0.013], ["N", 0.0012, 0.3346, 0.0114], ["Ga", 0.1662, 0.6658, 0.0521], ["Ga", 0.3337, 0.0006, 0.0524], ["Ga", 0.1669, 0.1667, 0.0522], ["Ga", 0.3333, 0.4991, 0.0518], ["Ga", 0.4991, 0.8333, 0.0528], ["Ga", 0.5003, 0.3334, 0.0522], ["Ga", 0.6665, 0.666, 0.0527], ["Ga", 0.8339, 0.0006, 0.0526], ["Ga", 0.6672, 0.1658, 0.0525], ["Ga", 0.8344, 0.5001, 0.0522], ["Ga", 0.9998, 0.8325, 0.0525], ["Ga", 0.0003, 0.3341, 0.0514], ["N", 0.0, 0.5, 0.0653], ["N", 0.1667, 0.8333, 0.0653], ["N", 0.0, 0.0, 0.0653], ["N", 0.1667, 0.3333, 0.0653], ["N", 0.3333, 0.6667, 0.0653], ["N", 0.3333, 0.1667, 0.0653], ["N", 0.5, 0.5, 0.0653], ["N", 0.6667, 0.8333, 0.0653], ["N", 0.5, 0.0, 0.0653], ["N", 0.6667, 0.3333, 0.0653], ["N", 0.8333, 0.6667, 0.0653], ["N", 0.8333, 0.1667, 0.0653], ["Ga", 0.0, 0.5, 0.1048], ["Ga", 0.1667, 0.8333, 0.1048], ["Ga", 0.0, 0.0, 0.1048], ["Ga", 0.1667, 0.3333, 0.1048], ["Ga", 0.3333, 0.6667, 0.1048], ["Ga", 0.3333, 0.1667, 0.1048], ["Ga", 0.5, 0.5, 0.1048], ["Ga", 0.6667, 0.8333, 0.1048], ["Ga", 0.5, 0.0, 0.1048], ["Ga", 0.6667, 0.3333, 0.1048], ["Ga", 0.8333, 0.6667, 0.1048], ["Ga", 0.8333, 0.1667, 0.1048], ["N", 0.1667, 0.6667, 0.1178], ["N", 0.3333, 1.0, 0.1178], ["N", 0.1667, 0.1667, 0.1178], ["N", 0.3333, 0.5, 0.1178], ["N", 0.5, 0.8333, 0.1178], ["N", 0.5, 0.3333, 0.1178], ["N", 0.6667, 0.6667, 0.1178], ["N", 0.8333, 1.0, 0.1178], ["N", 0.6667, 0.1667, 0.1178], ["N", 0.8333, 0.5, 0.1178], ["N", 0.0, 0.8333, 0.1178], ["N", 1.0, 0.3333, 0.1178], ["Ga", 0.1667, 0.6667, 0.1573], ["Ga", 0.3333, 1.0, 0.1573], ["Ga", 0.1667, 0.1667, 0.1573], ["Ga", 0.3333, 0.5, 0.1573], ["Ga", 0.5, 0.8333, 0.1573], ["Ga", 0.5, 0.3333, 0.1573], ["Ga", 0.6667, 0.6667, 0.1573], ["Ga", 0.8333, 1.0, 0.1573], ["Ga", 0.6667, 0.1667, 0.1573], ["Ga", 0.8333, 0.5, 0.1573], ["Ga", 0.0, 0.8333, 0.1573], ["Ga", 1.0, 0.3333, 0.1573], ["N", 0.0, 0.5, 0.1702], ["N", 0.1667, 0.8333, 0.1702], ["N", 0.0, 0.0, 0.1702], ["N", 0.1667, 0.3333, 0.1702], ["N", 0.3333, 0.6667, 0.1702], ["N", 0.3333, 0.1667, 0.1702], ["N", 0.5, 0.5, 0.1702], ["N", 0.6667, 0.8333, 0.1702], ["N", 0.5, 0.0, 0.1702], ["N", 0.6667, 0.3333, 0.1702], ["N", 0.8333, 0.6667, 0.1702], ["N", 0.8333, 0.1667, 0.1702], ["Ga", 0.0, 0.5, 0.2097], ["Ga", 0.1667, 0.8333, 0.2097], ["Ga", 0.0, 0.0, 0.2097], ["Ga", 0.1667, 0.3333, 0.2097], ["Ga", 0.3333, 0.6667, 0.2097], ["Ga", 0.3333, 0.1667, 0.2097], ["Ga", 0.5, 0.5, 0.2097], ["Ga", 0.6667, 0.8333, 0.2097], ["Ga", 0.5, 0.0, 0.2097], ["Ga", 0.6667, 0.3333, 0.2097], ["Ga", 0.8333, 0.6667, 0.2097], ["Ga", 0.8333, 0.1667, 0.2097], ["N", 0.1667, 0.6667, 0.2226], ["N", 0.3333, 1.0, 0.2226], ["N", 0.1667, 0.1667, 0.2226], ["N", 0.3333, 0.5, 0.2226], ["N", 0.5, 0.8333, 0.2226], ["N", 0.5, 0.3333, 0.2226], ["N", 0.6667, 0.6667, 0.2226], ["N", 0.8333, 1.0, 0.2226], ["N", 0.6667, 0.1667, 0.2226], ["N", 0.8333, 0.5, 0.2226], ["N", 0.0, 0.8333, 0.2226], ["N", 1.0, 0.3333, 0.2226], ["H", 0.3333, 1.0, 0.2432], ["H", 0.1667, 0.1667, 0.2432], ["H", 0.3333, 0.5, 0.2432], ["H", 0.5, 0.8333, 0.2432], ["H", 0.6667, 0.6667, 0.2432], ["H", 0.6667, 0.1667, 0.2432], ["H", 0.8333, 0.5, 0.2432], ["H", 0.0, 0.8333, 0.2432], ["H", 1.0, 0.3333, 0.2432], ["Zn", 0.1724, 0.239, 0.7757], ["Zn", 0.835, 0.6353, 0.6679], ["Zn", 0.0003, 0.3556, 0.6253], ["O", 0.177, 0.842, 0.9633], ["Zn", 0.2705, 0.0722, 0.7343], ["O", 0.5114, 0.5018, 0.9598], ["O", 0.1586, 0.3327, 0.6061], ["O", 0.6782, 0.3243, 0.9639], ["Zn", 0.1798, 0.6721, 0.946], ["O", 0.3319, 0.8363, 0.6491], ["Zn", 0.6667, 0.1472, 0.9482], ["O", 0.5704, 0.3742, 0.8079], ["Zn", 0.8255, 0.8495, 0.6931], ["Zr", 0.9813, 0.7776, 0.836], ["O", 0.8221, 0.8012, 0.6544], ["O", 0.1696, 0.0162, 0.6465], ["Zn", 0.8727, 0.5405, 0.7763], ["Zn", 0.0732, 0.4101, 0.8037], ["O", 0.1797, 0.9593, 0.8504], ["Zn", 0.9395, 0.8732, 0.8997], ["O", 0.4932, 0.0072, 0.9638], ["O", 0.8828, 0.3733, 0.7962], ["O", 0.5462, 0.6191, 0.8394], ["O", 0.6628, 0.043, 0.7624], ["O", 0.009, 0.3542, 0.7042], ["Zn", 0.7516, 0.3826, 0.822], ["O", 0.668, 0.3409, 0.6037], ["O", 0.2246, 0.8608, 0.7435], ["Zn", 0.5064, 0.8444, 0.6144], ["Zn", 0.9613, 0.0759, 0.816], ["O", 0.4627, 0.158, 0.7539], ["Zn", 1.0, 0.1697, 0.7177], ["O", 0.4924, 0.6486, 0.6497], ["Zn", 0.6829, 0.1763, 0.6291], ["Zn", 0.4996, 0.7066, 0.7188], ["O", 0.3788, 0.0686, 0.9104], ["O", 0.5995, 0.6885, 0.7828], ["Zr", 0.2946, 0.8746, 0.8363], ["Zr", 0.6222, 0.0356, 0.836], ["O", 0.1813, 0.8481, 0.6026], ["Zn", 0.6029, 0.1277, 0.7371], ["Zn", 0.6766, 0.5011, 0.7167], ["O", 0.1072, 0.2593, 0.8111], ["Zn", 0.8511, 0.3647, 0.6863], ["O", 0.9536, 0.9039, 0.8109], ["O", 0.696, 0.4873, 0.7561], ["O", 0.6603, 0.9918, 0.6476], ["Zn", 0.0011, 0.8123, 0.9484], ["O", 0.8433, 0.0248, 0.701], ["O", 0.9909, 0.0065, 0.6068], ["O", 0.8645, 0.7888, 0.8645], ["Zn", 0.0531, 0.8916, 0.7787], ["O", 0.667, 0.8316, 0.6028], ["O", 0.343, 0.1694, 0.6034], ["Zn", 0.1772, 0.1767, 0.6234], ["O", 0.3239, 0.6493, 0.9634], ["Zn", 0.6728, 0.6904, 0.947], ["O", 0.8186, 0.6563, 0.9623], ["O", 0.1004, 0.0556, 0.9083], ["Zn", 0.3919, 0.5613, 0.769], ["Zn", 0.4875, 0.8068, 0.6636], ["Zn", 0.1039, 0.7136, 0.8905], ["O", 0.256, 0.5717, 0.7977], ["Zn", 0.2316, 0.718, 0.7709], ["O", 0.3407, 0.3406, 0.6468], ["O", 0.3383, 0.6709, 0.6024], ["Zn", 0.3304, 0.4906, 0.9537], ["O", 0.6927, 0.9447, 0.8627], ["Zn", 0.1527, 0.1473, 0.943], ["Zn", 0.1686, 0.6696, 0.6146], ["O", 0.0423, 0.5745, 0.7552], ["O", 0.1749, 0.1654, 0.7132], ["Zn", 0.4179, 0.65, 0.8206], ["Zn", 0.695, 0.0436, 0.687], ["Zn", 0.6914, 0.7761, 0.8553], ["O", 0.4163, 0.2366, 0.869], ["Zn", 0.5165, 0.3411, 0.7688], ["Zr", 0.3313, 0.9977, 0.6294], ["O", 0.1637, 0.5147, 0.6492], ["O", 0.6579, 0.8302, 0.9659], ["Zn", 0.0275, 0.4133, 0.7408], ["Zn", 0.8143, 0.9965, 0.6229], ["Zn", 0.1857, 0.4923, 0.6876], ["Zn", 0.5197, 0.3317, 0.946], ["O", 0.1961, 0.0774, 0.7714], ["O", 0.3581, 0.3803, 0.7604], ["Zn", 0.3451, 0.032, 0.7826], ["Zn", 0.3414, 0.8683, 0.7108], ["O", 0.5012, 0.4986, 0.6027], ["Zn", 0.7283, 0.6915, 0.7554], ["Zn", 0.5654, 0.8594, 0.7769], ["Zn", 0.6413, 0.5773, 0.8107], ["Zn", 0.5036, 0.203, 0.6868], ["O", 0.5023, 0.3692, 0.7009], ["O", 0.4426, 0.0681, 0.8168], ["O", 0.8302, 0.1494, 0.9621], ["O", 0.771, 0.8562, 0.9177], ["O", 0.1842, 0.8293, 0.8], ["Zn", 0.2406, 0.0813, 0.883], ["Zn", 0.8233, 0.4939, 0.9435], ["Zn", 0.8274, 0.9834, 0.9506], ["O", 0.3351, 0.0358, 0.6991], ["Zn", 0.335, 0.3485, 0.72], ["O", 0.6744, 0.2385, 0.8515], ["Zn", 0.1479, 0.6836, 0.6637], ["O", 0.112, 0.7, 0.8521], ["Zn", 0.6657, 0.678, 0.627], ["O", 0.007, 0.2444, 0.7567], ["O", 0.0038, 0.5057, 0.6013], ["Zn", 0.4157, 0.9107, 0.9034], ["O", 0.4999, 0.1728, 0.6473], ["O", 0.6273, 0.077, 0.9101], ["O", 0.8375, 0.1727, 0.6055], ["O", 0.4509, 0.9674, 0.8652], ["O", 0.1754, 0.3142, 0.9609], ["O", 0.4933, 0.007, 0.603], ["O", 0.1729, 0.6788, 0.7015], ["O", 0.9725, 0.7212, 0.9137], ["O", 0.9986, 0.5285, 0.9602], ["Zn", 0.4531, 0.2347, 0.8325], ["Zn", 0.3216, 0.5053, 0.627], ["Zn", 0.9838, 0.8394, 0.6274], ["O", 0.5104, 0.8692, 0.7006], ["O", 0.4071, 0.7292, 0.7534], ["O", 0.6435, 0.3695, 0.9142], ["O", 0.672, 0.1997, 0.7018], ["Zr", 0.5094, 0.3507, 0.627], ["O", 0.6504, 0.4999, 0.6516], ["Zn", 0.8458, 0.5051, 0.6217], ["O", 0.3397, 0.1807, 0.9613], ["O", 0.2596, 0.7363, 0.9107], ["Zn", 0.1588, 0.0269, 0.6849], ["O", 0.996, 0.6756, 0.6448], ["O", 0.8401, 0.3454, 0.6476], ["Zn", 0.7026, 0.963, 0.9007], ["O", 0.4714, 0.8485, 0.817], ["O", 0.9246, 0.74, 0.7573], ["Zn", 0.8316, 0.1834, 0.7789], ["Zr", 0.5619, 0.2104, 0.8887], ["O", 0.9985, 0.9818, 0.9631], ["O", 0.8267, 0.6677, 0.6046], ["Zr", 0.0321, 0.7164, 0.7235], ["Zn", 0.3366, 0.0091, 0.9477], ["O", 0.3561, 0.521, 0.7038], ["O", 0.8597, 0.5461, 0.7014], ["O", 0.009, 0.8527, 0.7015], ["O", 0.6738, 0.6939, 0.7174], ["O", 0.8363, 0.5953, 0.8159], ["Zn", 0.4713, 0.4931, 0.6738], ["O", 0.7877, 0.0775, 0.8134]]}, "definitions": "The barrier for holes is the channel's valence edge less the insulator's, and that for electrons is the insulator's conduction edge less the channel's. By our own rule, the glass's valence edge passes over one filled level for every 20 anions, which in oxides usually puts it 0.2 to 0.7 eV under the highest, and with nitrogen can put it further. Its conduction edge passes over up to as many empty levels that are spread over fewer than ten atoms.", "run_times": ["r²SCAN and HSE06 on the channel's crystal (4 atoms): 11 s on 16 vCPUs (Intel Xeon).", "melt, quench and vibrations of the glass with PET-MAD, 6 runs (134 atoms): 2,871 to 3,085 s each on 4 vCPUs (AMD EPYC).", "r²SCAN relaxation of the glass in the DFT code, 6 runs (134 atoms): 192 to 820 s each on 16 vCPUs (AMD EPYC, Intel Xeon).", "levels of the glass in the DFT code, once with HSE06 and twice with dielectric-dependent PBE0, 6 runs (134 atoms): 472 to 1,155 s each on 16 vCPUs (AMD EPYC, Intel Xeon).", "melt and quench of the insulator on the channel with PET-MAD, 10 runs (318 atoms): 826 to 4,331 s each on 16 vCPUs (AMD EPYC, Intel Xeon).", "r²SCAN relaxation of the stack in the DFT code, 10 runs (408 atoms): 367 to 699 s each on 16 vCPUs (AMD EPYC, Intel Xeon)."]}